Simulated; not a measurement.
{"formula": "GaSb", "space_group": "F-43m", "property": "the gap's shift by zero-point motion and by warming, and its slope", "method": {"name": "the gap with temperature, starting from the crystal as relaxed in r²SCAN+rVV10", "program": "VASP 6.6.1; our DFT code; the learned potential PET-OMAD; the learned potential PET-MAD", "settings": {"functional": "r2SCAN"}, "run_in": "r²SCAN", "by_quantity": ["band gap: r²SCAN+rVV10's gap plus its shift to 300 K, by r²SCAN's harmonic phonons, and in part a learned potential's expansion of a structure that it relaxed and DFT didn't", "slope of the gap with temperature, zero-point shift of the gap: r²SCAN's harmonic phonons, and in part a learned potential's expansion of a structure that it relaxed and DFT didn't"], "in_general": "Second-order perturbation theory (Allen, Heine and Cardona, non-adiabatic) shifts the ground state's band edges by PBEsol's or r²SCAN's harmonic phonons, corrected for long polar waves. Thermal expansion comes from a learned potential, which relaxes the crystal itself, and its effect from the ground state's method. Anharmonicity, spin–orbit coupling and excitons are omitted. PBE's zero-point shifts mostly lie within 25% of measured ones (Miglio and others, 2020), and slopes are usually too gentle. A run that names no functional takes r²SCAN where the tool allows that for the crystal, and otherwise PBEsol. In our tests on 15 crystals, r²SCAN's zero-point shifts were 40% over measured ones at the median. PBEsol's shifts are ABINIT's or Quantum ESPRESSO 7.5's, with our own pseudopotentials. r²SCAN's are VASP's, from displaced supercells. Our scripts join the sums and work out α, the expansion, supercells' force constants and, outside ABINIT, the longest waves."}, "values": {"zero-point_shift_of_the_gap_with_r²SCAN's_phonons_in_meV": -45, "shift_of_the_gap_at_300_K_from_the_static_crystal's_with_r²SCAN's_phonons_in_meV": -114, "change_of_the_gap_with_temperature_near_300_K_with_r²SCAN's_phonons_in_meV/K": -0.331, "change_of_the_gap_with_temperature_near_300_K_at_a_fixed_lattice_with_r²SCAN's_phonons_in_meV/K": -0.191, "zero-point_shift_of_the_gap_at_a_fixed_lattice_with_r²SCAN's_phonons_in_meV": -19, "shift_of_the_gap_at_300_K_at_a_fixed_lattice_with_r²SCAN's_phonons_in_meV": -63, "band_gap_at_300_K_with_r²SCAN's_phonons_in_eV": 0.4, "Fröhlich_coupling_α_of_the_more_strongly_coupled_carrier_with_r²SCAN's_phonons": 0.0}, "structure": {"cell": {"a": 6.104}, "sites": [["Ga", "4a", 0, 0, 0], ["Sb", "4c", 0.25, 0.25, 0.25]], "relaxed_in": "r²SCAN+rVV10", "starting_structure": "a calculated one from the Materials Project"}, "notes_on_the_results": {"notes": ["The gap with temperature, by the non-adiabatic theory of Allen, Heine and Cardona in VASP, with r²SCAN's electrons and harmonic phonons in the ground state's own cell. Between the ground state's band edges this calculation has a gap of 0.50 eV.", "At a fixed lattice, zero-point motion moves the valence edge (at Γ) by +13 meV and the conduction edge (at Γ) by −5, and so the gap by −19. At 300 K these are +42, −22 and −63 meV.", "For comparison, the long-range field of polar phonons alone would bind a hole by 1 meV (α = 0.049, with ⟨√m⟩² = 0.26 electron masses), and an electron by 0 meV (α = 0.016, with ⟨√m⟩² = 0.028 electron masses). That is Fröhlich's αħω, with ε∞ = 15.2, ε₀ = 16.3 and a mean polar phonon of 29 meV. The Born charges and ε∞ are by perturbation theory in our DFT code, with r²SCAN.", "The phonons' mean energy is 18 meV. The atoms' root mean square displacements along one axis at 0 and 300 K are, in pm: Ga 4.5 and 10.7; Sb 3.9 and 9.9.", "The thermal expansion is by the quasi-harmonic approximation to first order, in the learned potential PET-OMAD, on a structure that the potential relaxed and DFT didn't. Put on the ground state's own cell, it changes the volume by +0.35% at 0 K and +0.67% at 300 K. In r²SCAN+rVV10 that moves the gap by −27 and −51 meV, with a slope of −0.140 meV/K near 300 K. A second learned potential, PET-MAD, gives its own expansion, likewise of a structure that it relaxed, by which the gap in r²SCAN+rVV10 moves by −28 and −62 meV, with a slope of −0.177 meV/K. Such potentials' expansions are typically 10 to 20% off measurement.", "In all, the gap lies −45 meV from the static crystal's at 0 K, and −114 meV at 300 K. Near 300 K it changes by −0.331 meV/K: −0.191 by vibrations and −0.140 by expansion. With r²SCAN+rVV10's static gap of 0.51 eV, that leaves 0.40 eV at 300 K.", "The phonons were calculated in one supercell, of 54 atoms and with one wave vector for its electrons, and interpolated to a mesh of 26×26×26, with a correction for longer polar waves. Halving that mesh moves the shifts at 0 and 300 K by 2 and 1 meV, and the slope by 0.00 meV/K. Spin–orbit coupling is left out, which with Sb can change an edge and its shift."], "on_the_method": {"caveats": ["A second learned potential, PET-MAD, gives its own expansion, likewise of a structure that it relaxed, by which the gap in r²SCAN+rVV10 moves by −28 and −62 meV, with a slope of −0.177 meV/K. Such potentials' expansions are typically 10 to 20% off measurement."]}}, "run_times": {"this_calculation": ["Our DFT code, r²SCAN single point (2 atoms, 9×9×9 k-mesh): 3 s on 4 vCPUs (Intel Xeon).", "Our DFT code, r²SCAN DFPT permittivity and Born charges with their ground state (2 atoms, 9×9×9 k-mesh, 12×12×12 non-uniform k-mesh for the field's response in a reduced basis): 2.2 min on 4 vCPUs (Intel Xeon).", "The learned potential PET-OMAD, relaxation, and quasi-harmonic phonons in supercells (2-atom unit cell): 25 s on 4 vCPUs (AMD EPYC).", "Our DFT code, r²SCAN+rVV10 single point, 7 runs (2 atoms, 9×9×9 k-mesh): 3 to 12 s each on 4 vCPUs (Intel Xeon), summing to 36 s.", "Our DFT code, r²SCAN+rVV10 single point with band energies, 9 runs (2 atoms, 7×7×7 k-mesh): from 2 s to 7 s (both of those: bands at 32 k-points) on 4 vCPUs (Intel Xeon), summing to 31 s.", "The learned potential PET-MAD, relaxation, and quasi-harmonic phonons in supercells (2-atom unit cell): 36 s on 4 vCPUs (AMD EPYC)."]}}